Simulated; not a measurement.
{"formula": "AcAgS2", "space_group": "P2_1/c", "property": "orbital make-up of the electronic states", "method": {"name": "r²SCAN, with Löwdin's projections of the states", "program": "our DFT code", "known_error": "In our tests on 61 crystals, our DFT code and VASP agreed within 0.05 eV on a centre and 1 point on a share nine times in ten, but another choice of orbitals often changes a share by 10 to 60% of itself, and typically moves a centre by 0.1 eV, or by 0.3 for an early metal's d and 0.7 for a metal's p."}, "notes": ["Our DFT code projects the states on free atoms' orbitals, made orthogonal by Löwdin's method, and our own script averages over energy, so counts and shares are approximate.", "A shell's centre is the mean energy of the middle 80% of its filled states, over all its element's atoms, and its marks are the means around their 10% and 90% points. Its count includes its share of the bonds, so a formally empty shell has one too.", "Energies are from the valence-band top, and states are counted down to −12 eV, or −17 for Ac 6d and S 3p. A shell may have gaps between its marks, so its centre is a mean and needn't be a level. Weight in a distant band can pull a mark far out, and the centre too.", "The shares of the highest filled and the lowest empty state are means over any states that are degenerate with them. Those within 0.3 eV can differ, since a flatter band nearby can outweigh that state.", "The d shell of Ac is wide enough to take in part of the neighbours' states, so its weight in the filled states can be too high.", "The f shell of Ac is empty in the free atom, so its count is mixed in from other states, and its weight in the filled states depends much on the projection.", "r²SCAN puts the empty f levels of Ac too low, so their share of the lowest empty states can be too high.", "The values leave out spin–orbit coupling.", "The remaining notes are on the crystal's structure and ground state.", "r²SCAN puts Cu's and Ag's filled d levels too high, so such a compound's gap is typically 0.6 to 1.1 eV too narrow, and can close."], "caution": "Some of these results are doubtful; see the notes after them.", "structure": {"cell": {"a": 7.141, "b": 7.565, "c": 7.406, "beta": 101.35}, "sites": [["Ag", "4e", 0.1635, 0.098, 0.1306], ["Ac", "4e", 0.2991, 0.5559, 0.1963], ["S", "4e", 0.0719, 0.6461, 0.8141], ["S", "4e", 0.422, 0.2345, 0.9921]], "relaxed_in": "r²SCAN", "starting_structure": "a calculated one from the Alexandria database"}, "values": {"filled_shells": {"Ag 4d": {"electrons_per_atom": 9.8, "centre_eV": -3.44, "lower_mark_eV": -4.4, "upper_mark_eV": -1.6}, "Ac 6d": {"electrons_per_atom": 1.8, "centre_eV": null, "lower_mark_eV": null, "upper_mark_eV": -1.1}, "Ac 5f": {"electrons_per_atom": 0.5, "centre_eV": -2.67, "lower_mark_eV": -10.2, "upper_mark_eV": -0.5}, "S 3p": {"electrons_per_atom": 4.7, "centre_eV": -2.17, "lower_mark_eV": -4.4, "upper_mark_eV": -0.6}}, "shares_within_0.3_eV_of_the_valence_band_top_percent": {"S 3p": 64, "Ag 4d": 23, "Ac 5f": 4, "Ac 6d": 3, "the rest": 5}, "shares_within_0.3_eV_of_the_conduction_band_bottom_percent": {"Ac 6d": 24, "S 3p": 13, "Ac 5f": 7, "Ag 4d": 4, "the rest": 53}, "shares_of_the_highest_filled_state_percent": {"S 3p": 66, "Ag 4d": 24, "Ac 5f": 6, "Ac 6d": 2, "the rest": 3}, "shares_of_the_lowest_empty_state_percent": {"Ac 6d": 21, "S 3p": 12, "Ac 5f": 6, "Ag 4d": 5, "the rest": 56}}, "ground_state": {"method": "r²SCAN", "program": "our DFT code", "energy_above_hull_meV_per_atom": 0, "magnetic_order": "none"}, "notes_on_the_results": {"notes": ["Part of Ac 6d lies far down, among the s bands, which pull its lower mark down to −12.0 eV, and can pull its centre too, which comes out at −3.91 eV, so neither is given as a value.", "The rest of the states lies in shells that aren't named, such as most elements' outer s, or in no orbital, as between the atoms. At the conduction-band bottom it is so large that the named shells are a poor description. Most metals' empty p shells aren't projected on, so their neighbours' counts and shares take in part of that weight."]}, "run_times": {"this_property": ["Our DFT code, r²SCAN single point with density of states (16 atoms, 4×4×4 k-mesh, 8×8×8 k-mesh for the density of states): 2.0 min on 16 vCPUs (Intel Xeon)."]}}